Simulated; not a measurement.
{"formula": "Sr3Ca5", "space_group": "Cmmm", "property": "phonon-limited electrical resistivity", "method": {"name": "An attempt at harmonic phonons and their coupling to the electrons by linear response in r²SCAN, without spin–orbit coupling, and then at the Boltzmann equation, whose result our own script scales to the converged plasma energy", "program": "dft", "known_error": "In our tests it gave 0.35 to 1.6 times the measured resistivities of 37 compounds, and typically 0.85 times."}, "notes": ["Sr and Ca are ordered here on sites with like surroundings, over which a real sample may mix them at random. The resistivity is the ordered model's. Scattering by disorder is left out, and can far outweigh the phonons', so the disordered alloy's may be many times higher.", "The DFT code relaxed the crystal again in r²SCAN, where its volume is the same. Linear response gave its harmonic phonons and their coupling to the electrons, on a mesh that stands for a supercell 11 Å wide. The electrons' smearing of 0.4 eV, with which the phonons were calculated, can hide a weak charge-density wave. For the sums over the Fermi surface, the phonons and their coupling were interpolated onto a much denser mesh."], "caution": "Some of these results are doubtful; see the notes after them.", "values": {"resistivity_300K_microohm_cm": null}, "structure": {"cell": {"a": 11.506, "b": 11.603, "c": 5.742}, "sites": [["Sr", "2a", 0, 0, 0], ["Sr", "4j", 0, 0.2542, 0.5], ["Ca", "2b", 0.5, 0, 0], ["Ca", "4e", 0.25, 0.25, 0], ["Ca", "4h", 0.2545, 0, 0.5]], "relaxed_in": "r²SCAN", "starting_structure": "a calculated one from the Alexandria database"}, "ground_state": {"method": "r²SCAN", "program": "dft", "energy_above_hull_meV_per_atom": 25, "magnetic_order": "ferromagnetic", "kind_of_order_is_decided_in_this_method": false}, "notes_on_the_results": {"notes": ["No value is given. The ground state has moments, which a run in PBEsol didn't keep, and this calculation is of the crystal without them.", "The run's numbers follow all the same. They may be far off.", "By the Boltzmann equation, phonons give a perfect crystal 18.2 μΩ cm at 300 K, as the inverse of its mean conductivity. It is 20.5 along a, 17.4 along b and 17.1 along c.", "Carriers, in r²SCAN: a plasma energy of 2.99 eV, 1.30 states per eV per atom at the Fermi level, and a root mean square speed of 0.36 × 10⁶ m/s. The plasma energy is a root mean square over directions. It is 2.78 along a, 3.12 along b and 3.05 along c. The density of states is averaged over much less than 0.1 eV, and a mean over that range differs from it.", "Scattering: λ = 0.14, and λ_tr = 0.14 with each collision counted by how much it turns the current. Half of λ_tr comes from phonons under 10.1 meV. The lifetime, by Drude's formula, is 30.2 fs.", "In μΩ cm, the resistivity is 1207 λ_tr over the square of the plasma energy in eV, times 0.98 for how fully 300 K excites the phonons, and times 0.98 for the rest: the current favours the states that scatter least, and the bands change within kT of the Fermi level. With only the temperature and the phonons' excitation changed, as in Ziman's formula, it rises by 0.344% per K at 300 K, and falls to 3.80 μΩ cm at 77 K, where that formula errs high. Half of the resistivity at 77 K comes from phonons under 8.5 meV.", "The mean free path, weighted by the current, is 12.5 nm. A square wire 8 nm wide along c, the best of three directions at right angles, would have 46.3 μΩ cm, if its walls scatter every electron diffusely. Wires in other directions may differ: in our two tests on cubic metals, they gave up to 7% more in NiAl, and about twice as much in ReO₃.", "By Drude's formula, the resistivity is scaled from the plasma energy on the Fermi surface's mesh to the converged one. The mean free path isn't scaled, and its change with the mesh isn't given. With an eighth of the points on the mesh for the Fermi surface, the resistivity comes out 2% higher, and changes by up to 4% along single directions, and the wire's differs by 1%. The density of states on the mesh for the Fermi surface is 4% below the converged one, so λ is probably about as much too low. The figure that is given for the states at the Fermi level is the converged one, and not the mesh's. The phonons' own mesh wasn't refined. At q = (0, 0, 0.5), q = (0, 1, 0.5) and q = (0.5, 0.5, 0) in the reciprocal axes of the cell that is given, where a distortion would double the primitive cell, the phonons are merely interpolated, so an instability there could be missed.", "The remaining notes are on the crystal's structure and ground state.", "The magnetic order is undecided, since the lowest states are too close to rank with confidence. DFT often gives a metal weak moments that the real one lacks, so this one's may not be real."]}, "run_times": {"this_property": ["r²SCAN single point (8 atoms, 24 k-points): 8 s on 4 vCPUs (Intel Xeon).", "r²SCAN relaxation, 2 runs (8 atoms, 5 steps): 12 s (216 k-points) and 13 s (120 k-points) on 16 vCPUs (Intel Xeon).", "r²SCAN DFPT electron–phonon coupling with its ground state, Boltzmann resistivity and Eliashberg equations (8 atoms, 108 k-points, 4-point q-mesh, 2,048-point fine k- and q-mesh): 38 min on 60 vCPUs (AMD EPYC).", "Together these used 38 vCPU-hours."]}}